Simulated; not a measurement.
{"formula": "KRhF6", "space_group": "R-3", "property": "electronic permittivity and Born charges", "method": {"name": "HSE06 perturbation theory, with the ions held, on the structure from r²SCAN, in its magnetic order and averaged over that order's domains", "program": "dft", "known_error": "In our tests of HSE06 on 15 magnetic insulators, beside four in which it gave no value or didn't finish, the electronic permittivity was typically 6% from the measured one, and no crystal's mean error was much over 10%, except in two compounds of Eu, whose values were 20 and 51% too high, but no tested crystal had a moment on a 4d or 5d metal."}, "notes": ["The indices and the reflectance, at normal incidence, hold well below the gap and above the vibrations, and the polarisability is by Clausius and Mossotti's relation. A single permittivity is a mean over directions, and the single index and the reflectance follow from the mean electronic permittivity. The principal indices are listed lowest first, and the birefringence is their spread.", "Tensors have x along a and y in the plane of a and b, and a Born tensor is that of the atom at its site's listed position, with a row for each direction of the field.", "The structure's stability wasn't tested in HSE06.", "The remaining notes are on the crystal's structure and ground state.", "r²SCAN can choose the wrong magnetic order, or give one to a crystal that really has none."], "caution": "Some of these results are doubtful; see the notes after them.", "structure": {"cell": {"a": 7.405, "c": 7.244}, "sites": [["K", "3a", 0, 0, 0], ["Rh", "3b", 0, 0, 0.5], ["F", "18f", 0.0639, 0.2288, 0.651]], "relaxed_in": "r²SCAN", "starting_structure": "a calculated one from the Materials Project"}, "values": {"electronic_permittivity": 2.55, "refractive_index": 1.6, "principal_refractive_indices": [1.59, 1.59, 1.612], "birefringence": 0.022, "reflectance_below_the_gap": 0.053, "electronic_polarisability_Å3_per_formula_unit": 9.33, "electronic_permittivity_tensor": [[2.53, 0, 0], [0, 2.53, 0], [0, 0, 2.6]], "born_charges_e": [{"site": "K", "mean": 1.35, "tensor": [[1.32, -0.08, 0], [0.08, 1.32, 0], [0, 0, 1.4]]}, {"site": "Rh", "mean": 4.05, "tensor": [[3.97, 0.12, 0], [-0.12, 3.97, 0], [0, 0, 4.23]]}, {"site": "F", "mean": -0.9, "tensor": [[-0.52, 0.18, 0.18], [0.19, -1.24, -0.62], [0.14, -0.61, -0.94]]}]}, "ground_state": {"method": "r²SCAN", "program": "dft", "energy_above_hull_meV_per_atom": 0, "magnetic_order": "antiferromagnetic"}, "notes_on_the_results": {"notes": ["Where the gap without exact exchange is narrow or closed, as it is here, HSE06's electronic permittivity can be far off.", "The remaining notes are on the crystal's structure and ground state.", "In its magnetic order, a distortion strains the crystal by up to 1.1% and shifts atoms by up to 0.03 Å, which is averaged out in the structure that is given.", "Without a U, the gap in r²SCAN of a compound with moments on an open d shell can be several times too narrow.", "The ground state leaves out spin–orbit coupling, which is strong on Rh, and can change or remove the moments, and with them the order and any gap."]}, "run_times": {"this_property": ["HSE06 single point (16 atoms, 45 k-points, spin-polarised): 50 s on 16 vCPUs (AMD EPYC).", "HSE06 DFPT permittivity and Born charges with their ground state (16 atoms, 45 k-points, further k-points of its own for the field's response, spin-polarised): 4.2 min on 32 vCPUs (AMD EPYC).", "Together these used 2.4 vCPU-hours."]}}